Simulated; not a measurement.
{"formula": "SrSc2F8", "space_group": "C2/m", "property": "refractive index and optical absorption", "method": {"name": "r²SCAN by independent particles, moved to HSE06's gap, without excitons, local fields, phonons or spin–orbit coupling", "program": "dft", "known_error": "In our tests on 54 crystals with direct gaps over 1.2 eV, it missed the refractive index measured below the gap by 3% on average, while Abbe numbers were about a quarter too high, and absorption near the edge was often only half the measured."}, "notes": ["The onsets rest on HSE06's gap, which is too narrow in such halides, and leave out excitons, which lower a real edge and so take back part of that error. In our tests on five, that gap lay from 1.5 eV under the measured edge of absorption to 0.3 above it.", "Coordinates of k are in the reciprocal axes of the conventional cell.", "The remaining notes are on the crystal's structure and ground state.", "The gap of a halide in r²SCAN is typically 25 to 35% too narrow, by our tests."], "structure": {"cell": {"a": 6.547, "b": 9.784, "c": 4.026, "beta": 100.07}, "sites": [["Sr", "2a", 0, 0, 0], ["Sc", "4h", 0, 0.3237, 0.5], ["F", "4g", 0, 0.2593, 0], ["F", "4i", 0.3928, 0, 0.2216], ["F", "8j", 0.1894, 0.1388, 0.5674]], "relaxed_in": "r²SCAN", "starting_structure": "a calculated one from the Alexandria database"}, "values": {"refractive_index_at_long_wavelengths": 1.58, "electronic_permittivity": 2.48, "refractive_index_at_589_nm": 1.59, "refractive_index_at_589_nm_by_polarisation": {"at 34° from c": 1.57, "at 24° from a": 1.59, "along b": 1.6}, "birefringence_at_long_wavelengths": 0.031, "birefringence_at_589_nm": 0.032, "abbe_number": 84, "onset_of_direct_absorption_at_1_per_μm_eV": 8.32, "onset_above_band_gap_eV": 0.21, "onset_of_direct_absorption_at_10_per_μm_eV": 8.9, "direct_absorption_at_589_nm_per_μm": 0, "efficiency_of_an_ideal_solar_cell_0.5_μm_thick_by_direct_absorption_percent": 0.0}, "ground_state": {"method": "r²SCAN", "program": "dft", "energy_above_hull_meV_per_atom": 13, "magnetic_order": "none"}, "notes_on_the_results": {"notes": ["Every transition is moved up by 1.85 eV, which makes the least direct gap 8.19 eV, as in HSE06. The band gap in HSE06 is 8.10 eV, and without phonons nothing is absorbed between the two.", "The transition across r²SCAN's least direct gap, at a point near k = (0, 0.57, 0), is weak: its Kane energy 2|p|²/m is 0.01 eV, as a mean over polarisations. The first transition at that point whose mean Kane energy is 1 eV or more lies 2.32 eV higher.", "Some polarisation reaches 1 per μm at 8.21 eV, and each has done so by 8.53 eV. But they don't all reach it at once until 8.79 eV.", "Up to 15 eV, the mean ε₂, smoothed, has a peak of 4.4 at 11.0 eV."]}, "run_times": {"this_property": ["HSE06 single point with band energies (11 atoms, 45 k-points, bands at 6 k-points): 13 s on 16 vCPUs (AMD EPYC).", "r²SCAN single point with independent-particle optics, 2 runs (11 atoms, 144 k-points): 17 s (1 k-point for the optics, 37 empty bands) and 3.2 min (47 empty bands) on 4 vCPUs (AMD EPYC).", "Together these used 17 vCPU-minutes."]}}